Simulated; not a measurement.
{"formula": "Zr2Ru3Sb2", "space_group": "R3m", "property": "elastic stiffness", "method": {"name": "r²SCAN, from the stresses under strains of about 1% with the atoms relaxed, at 0 K", "program": "dft", "known_error": "In our tests of r²SCAN on semiconductors and insulators without moments, the bulk modulus was typically 6% from the measured one (167 crystals), and the shear modulus 4%, mostly too high (57)."}, "notes": ["The constants are the independent ones, in Voigt's notation, with x along a and y in the plane of a and b.", "The first three moduli are a polycrystal's, as Hill's means of Reuss's and Voigt's bounds, and they give the sound speeds and the Debye temperature. The hydrostatic bulk modulus is a single crystal's, in the limit of zero pressure. The minimum conductivity is Cahill's estimate of what vibrations alone would carry in the same solid fully disordered, at high temperature, and isn't the crystal's.", "An elastically stable crystal can still have unstable vibrations.", "The values leave out spin–orbit coupling."], "caution": "The crystal's structure or ground state is in some doubt; see the notes after the results.", "structure": {"cell": {"a": 4.504, "c": 21.958}, "sites": [["Zr", "3a", 0, 0, 0], ["Zr", "3a", 0, 0, 0.4922], ["Ru", "3a", 0, 0, 0.1245], ["Ru", "3a", 0, 0, 0.6185], ["Ru", "3a", 0, 0, 0.8729], ["Sb", "3a", 0, 0, 0.2511], ["Sb", "3a", 0, 0, 0.7433]], "relaxed_in": "r²SCAN", "starting_structure": "a calculated one from the Open Quantum Materials Database"}, "values": {"bulk_modulus_GPa": 180, "shear_modulus_GPa": 89.4, "young_modulus_GPa": 230, "poisson_ratio": 0.29, "elastically_stable": true, "elastic_constants_GPa": {"C11": 307, "C12": 121, "C13": 120, "C33": 287, "C44": 87.9, "C14": 5.4}, "density_g_per_cm3": 9.42, "hydrostatic_bulk_modulus_GPa": 180, "bulk_modulus_bounds_GPa": [180, 180], "shear_modulus_bounds_GPa": [89.2, 89.6], "universal_anisotropy_index": 0.02, "bulk_over_shear_modulus": 2.02, "young_moduli_along_x_y_z_GPa": [236, 236, 219], "linear_compressibilities_along_x_y_z_per_TPa": [1.77, 1.77, 2.0], "longitudinal_sound_speed_km_per_s": 5.64, "transverse_sound_speed_km_per_s": 3.08, "mean_sound_speed_km_per_s": 3.44, "debye_temperature_K": 388, "minimum_lattice_thermal_conductivity_W_per_m_K": 0.94}, "ground_state": {"method": "r²SCAN", "program": "dft", "energy_above_hull_meV_per_atom": 0, "magnetic_order": "none"}, "notes_on_the_results": {"notes": ["The remaining notes are on the crystal's structure and ground state.", "Without spin–orbit coupling, a narrow gap in r²SCAN of a compound of Sb, Te, Hg or Tl can be too wide as well as too narrow."]}, "run_times": {"this_property": ["r²SCAN relaxation in a fixed cell for the elastic constants, 4 runs (7 atoms, 500 k-points): from 28 s (4 steps) to 40 s (5 steps) on 16 vCPUs (AMD EPYC), summing to 2.3 min."]}}